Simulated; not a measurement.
{"formula": "YNi12B6", "space_group": "R-3m", "property": "phonon-limited electrical resistivity", "method": {"name": "Harmonic phonons and their coupling to the electrons by linear response in r²SCAN, without spin–orbit coupling, and then the Boltzmann equation, whose result our own script scales to the converged plasma energy", "program": "dft", "known_error": "In our tests it gave 0.35 to 1.6 times the measured resistivities of 37 compounds, and typically 0.85 times."}, "notes": ["The mesh of phonons stands for a supercell 12 Å wide. The electrons' smearing of 0.4 eV, with which the phonons were calculated, can hide a weak charge-density wave. For the sums over the Fermi surface, the phonons and their coupling were interpolated onto a much denser mesh.", "The resistivity that is given without an axis is the inverse of the conductivity's mean over directions, the mean free path is a mean too, and the plasma energy a root mean square.", "The mean free path isn't scaled to the converged plasma energy, and its convergence with the mesh for the Fermi surface wasn't checked. With an eighth of the points on the mesh for the Fermi surface, the resistivity comes out within 1%, and the wire's differs by under 1%. The full mesh's density of states is within 3% of the converged one. The phonons' own mesh wasn't refined.", "In our tests on 20 superconductors, λ in r²SCAN was typically 1.5 times the value inferred from experiment."], "values": {"resistivity_300K_microohm_cm": 24, "resistivity_by_axis_300K_microohm_cm": {"a": 27, "c": 21}, "resistivity_rise_300K_percent_per_K": 0.41, "resistivity_77K_microohm_cm": 2.6, "resistivity_of_8nm_wire_along_best_of_three_axes_300K_microohm_cm": 33, "current_weighted_mean_free_path_300K_nm": 6.1, "drude_lifetime_300K_fs": 18, "electronic_thermal_conductivity_by_wiedemann_franz_300K_W_per_m_K": 30, "plasma_energy_eV": 3.3, "plasma_energy_by_axis_eV": {"a": 3.2, "c": 3.6}, "root_mean_square_fermi_speed_1e6_m_per_s": 0.3, "states_of_both_spins_at_fermi_level_per_eV_per_atom": 0.45, "electron_phonon_coupling_lambda": 0.26, "transport_electron_phonon_coupling": 0.26, "phonon_energy_below_which_half_of_the_transport_coupling_lies_meV": 24, "phonon_energy_below_which_half_of_the_resistivity_at_77K_lies_meV": 18}, "structure": {"cell": {"a": 9.417, "c": 7.316}, "sites": [["Y", "3a", 0, 0, 0], ["Ni", "18g", 0.3695, 0, 0.5], ["Ni", "18h", 0.0889, 0.9111, 0.365], ["B", "18h", 0.1451, 0.8549, 0.6199]], "relaxed_in": "r²SCAN", "starting_structure": "a calculated one from the Materials Project"}, "ground_state": {"method": "r²SCAN", "program": "dft", "energy_above_hull_meV_per_atom": 0, "magnetic_order": "none"}, "notes_on_the_results": {"notes": ["In μΩ cm, the resistivity is 1207 times the transport coupling, λ_tr, over the square of the plasma energy in eV, times 0.88 for how fully 300 K excites the phonons, and times 0.99 for the rest: the current favours the states that scatter least, and the bands change within kT of the Fermi level. The rise with temperature and the value at 77 K are by Ziman's formula, which at 77 K lay 10 to 80% above the full Boltzmann equation in our tests.", "The wire is a square one along c, the best of three directions at right angles, whose walls scatter every electron diffusely. Wires in other directions may differ: in our two tests on cubic metals, they gave up to 7% more in NiAl, and about twice as much in ReO₃."]}, "run_times": {"this_property": ["r²SCAN single point (19 atoms, 4×4×4 k-mesh): 18 s on 4 vCPUs (Intel Xeon).", "r²SCAN single point (19 atoms, 540 k-points): 16 s on 16 vCPUs (Intel Xeon).", "r²SCAN relaxation (19 atoms, 208 k-points, 3 steps): 15 s on 16 vCPUs (Intel Xeon).", "r²SCAN DFPT electron–phonon coupling with its ground state, Boltzmann resistivity and Eliashberg equations (19 atoms, 6×6×6 k-mesh, 2×2×2 q-mesh, 14×14×14 fine k- and q-mesh): 56 min on 60 vCPUs (Intel Xeon).", "Together these used 56 vCPU-hours."]}}